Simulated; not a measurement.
{"material": "LaPt₂ on AlP(110)", "family": "metallic compounds on III–V and II–VI semiconductors", "design": {"semiconductor": "AlP", "face": "(110)", "contact": "LaPt2"}, "name": "LaPt₂ on AlP(110)", "semiconductor": "AlP", "semiconductor_face": "(110)", "contact": "LaPt2", "contact_structure": "relaxed from COD 1523578", "contact_space_group": "Fd-3m", "spin": "none, so any magnetic order is left out", "terminating_element": null, "segregated_element": null, "method": "Periodic cells of alternating semiconductor and contact, each with two interfaces and its own orientation of the contact, which takes the strain. The learned potential PET-MAD chose each cell's endings and arrangement. Our DFT code then relaxed all but the semiconductor's middle in r²SCAN (PAW, 480 eV). A barrier joins r²SCAN's Fermi level to the bulk's HSE06 band edges through the electrostatic potential in that middle, with spin–orbit coupling in the valence edge. It and the interface energy are means of the cell's two interfaces. The interface energy is against the bulk semiconductor and the strained contact, whose strain energy is the learned potential's, at the chemical potentials given, which are in the middle of any range that is left free, and against the pure element for any added atoms. That with no reservoir has each cell at the potentials that favour it least, of those that the two crystals allow. A relaxation has settled once its forces are under 0.12 eV/Å and the next step promises under 0.03 eV, or once they are under 0.35 eV/Å and two steps have gained under 0.03 eV.", "check_against_measurements": {"summary": "This method failed its comparison with measurements on such contacts. Against 47 published barriers of cleanly laid contacts on III–V crystals, nearly all pure metals and two on an antimony-covered face, it was 0.30 eV off (root mean square), and 0.19 eV too low on average. The difference between two contacts on one crystal was 0.22 eV off, which is worse than the 0.17 eV of predicting none, though the difference between two semiconductors under one metal did beat that. These compounds, the ordered alloys and interface energies are unchecked. So these values are this method's, and aren't known to be a real contact's.", "properties": {}}, "notes": ["every interface is clean and at 0 K; the search lets the outer 3 to 4 Å of each crystal mix, which for a reactive metal can take up most or all of the contact, as that may be only 11 Å thick", "the search is short and can miss the lowest arrangement, and the barriers have no image lowering or band bending", "the k-mesh is shifted to leave out the zone's centre, so states at a band's very edge aren't sampled; a negative barrier means that the Fermi level lies in the band, and its size is rough", "VASP supplied the band edges' small steps from the k-mesh to the true extrema, and the spin–orbit shift"], "caution": "Some of these results are doubtful; see the notes after them.", "electron_barrier_eV": 0.65, "hole_barrier_eV": 1.61, "hse06_band_gap_eV": 2.26, "interface_energy_J_per_m2": 0.49, "interface_energy_with_no_reservoir_J_per_m2": 0.74, "values_are": "means over the cells", "cells_without_a_result": 0, "barrier_standard_error_eV": 0.16, "barrier_standard_error_is": "from the difference between a cell's two interfaces", "chemical_potentials_against_the_elements_eV": {"Al": -0.75, "P": -0.75, "La": -1.74, "Pt": -0.87}, "cells": [{"contact_face": "(110)", "contact_strains_percent": [-1.1, -1.1], "area_angstrom2": 42.3, "formula": "Al26La10P28Pt19", "electron_barrier_eV": 0.81, "hole_barrier_eV": 1.45, "interface_energy_J_per_m2": 0.43, "rough_electron_barriers_at_the_semiconductors_upper_and_lower_faces_from_the_field_in_its_middle_eV": [1.28, 0.34], "k_mesh": [6, 4, 1], "largest_force_eV_per_angstrom": 0.065, "relaxation_settled": true, "thickest_mixed_layer_angstrom": 2.4, "contact_atoms": 29, "contact_atoms_over_3.6_angstrom_from_the_semiconductors": 16, "structure_from_the_learned_potential": {"lattice_angstrom": [[0.0, 5.472, 0.0], [-7.738, 0.0, 0.0], [3.094, 2.355, 40.424]], "species": ["Pt", "Pt", "Pt", "Pt", "La", "P", "Pt", "La", "Pt", "Pt", "P", "Al", "La", "P", "Al", "Al", "P", "P", "Al", "P", "Al", "Al", "Al", "P", "P", "Al", "P", "Al", "P", "Al", "P", "Al", "P", "Al", "P", "Al", "P", "Al", "P", "Al", "P", "Al", "P", "Al", "P", "Al", "P", "Al", "P", "Al", "P", "Al", "P", "P", "P", "Al", "Al", "Al", "P", "Al", "P", "P", "Al", "P", "La", "La", "Pt", "Pt", "La", "Pt", "Pt", "Pt", "Pt", "Pt", "La", "Pt", "La", "Pt", "Pt", "Pt", "La", "Pt", "La"], "cartesian_positions_angstrom": [[-0.221, 2.788, -18.269], [-3.996, 5.489, -18.208], [-6.178, 1.414, -16.726], [-6.196, 4.11, -16.656], [-1.371, 5.523, -16.722], [-4.454, 5.492, -15.934], [-0.68, 2.768, -15.601], [-3.707, 2.743, -15.069], [-6.312, 2.779, -13.991], [-3.164, 5.404, -13.804], [-1.28, 1.41, -13.641], [-1.073, 4.155, -13.611], [-6.105, 5.57, -13.382], [-3.702, 4.194, -11.741], [-5.737, 2.904, -11.648], [-1.923, 2.548, -11.543], [-0.084, 4.081, -11.4], [-5.763, 1.353, -9.81], [-3.832, 5.422, -9.701], [-1.967, 1.355, -9.566], [-0.027, 5.533, -9.586], [-5.791, 2.712, -7.786], [-1.935, 2.775, -7.681], [-3.883, 4.1, -7.75], [-7.711, 4.102, -7.717], [-3.878, -0.0, -5.798], [-5.8, 1.374, -5.834], [0.015, 0.003, -5.781], [-1.932, 1.356, -5.801], [-1.935, 2.736, -3.869], [-3.869, 4.104, -3.869], [-5.804, 2.736, -3.869], [0.0, 4.104, -3.869], [0.0, 0.0, -1.935], [-1.935, 1.368, -1.935], [-3.869, 0.0, -1.935], [-5.804, 1.368, -1.935], [-5.804, 2.736, 0.0], [0.0, 4.104, 0.0], [-1.935, 2.736, 0.0], [-3.869, 4.104, 0.0], [-3.869, 0.0, 1.935], [-5.804, 1.368, 1.935], [0.0, 0.0, 1.935], [-1.935, 1.368, 1.935], [-1.935, 2.736, 3.869], [-3.869, 4.104, 3.869], [-5.804, 2.736, 3.869], [0.0, 4.104, 3.869], [-0.007, 0.002, 5.804], [-1.942, 1.368, 5.812], [-3.869, -0.005, 5.832], [-5.802, 1.366, 5.783], [-0.024, 4.074, 7.703], [-3.856, 4.118, 7.792], [-5.789, 2.749, 7.713], [-1.961, 2.716, 7.774], [-7.735, 5.504, 9.579], [-5.793, 1.348, 9.566], [-3.912, 5.427, 9.802], [-1.968, 1.397, 9.761], [-7.662, 4.343, 11.604], [-1.846, 2.863, 11.668], [-3.914, 4.143, 11.91], [-6.149, 1.939, 12.324], [-1.508, 5.134, 13.839], [-4.659, 5.086, 13.908], [-0.962, 2.34, 13.953], [-3.664, 2.377, 15.198], [-6.632, 1.013, 15.302], [-6.657, 3.727, 15.358], [-4.723, 5.137, 16.645], [-0.917, 2.38, 16.698], [-2.908, 3.744, 18.078], [-5.778, 2.394, 18.02], [-2.903, 1.03, 18.09], [-7.974, 5.125, 17.805], [-1.022, 2.393, 19.494], [-4.799, 5.117, 19.418], [-6.735, 1.023, 20.709], [-1.687, 5.119, 21.162], [-6.728, 3.748, 20.727], [-3.867, 2.388, 20.873]]}, "structure_relaxed_in_r2scan": {"lattice_angstrom": [[0.0, 5.472, 0.0], [-7.738, 0.0, 0.0], [3.245, 2.268, 40.37]], "species": ["Pt", "Pt", "Pt", "Pt", "La", "P", "Pt", "La", "Pt", "Pt", "P", "Al", "La", "P", "Al", "Al", "P", "P", "Al", "P", "Al", "Al", "Al", "P", "P", "Al", "P", "Al", "P", "Al", "P", "Al", "P", "Al", "P", "Al", "P", "Al", "P", "Al", "P", "Al", "P", "Al", "P", "Al", "P", "Al", "P", "Al", "P", "Al", "P", "P", "P", "Al", "Al", "Al", "P", "Al", "P", "P", "Al", "P", "La", "La", "Pt", "Pt", "La", "Pt", "Pt", "Pt", "Pt", "Pt", "La", "Pt", "La", "Pt", "Pt", "Pt", "La", "Pt", "La"], "cartesian_positions_angstrom": [[-0.439, 2.815, -18.204], [-4.083, 5.483, -18.224], [-6.297, 1.53, -16.738], [-6.318, 4.181, -16.748], [-1.396, 5.663, -16.691], [-4.637, 5.593, -16.041], [-0.58, 3.008, -15.36], [-3.614, 2.866, -15.45], [-6.03, 2.412, -14.037], [-3.434, 5.592, -13.968], [-1.398, 1.474, -13.63], [-1.415, 4.381, -13.489], [-6.324, 5.235, -13.639], [-3.764, 4.23, -11.805], [-5.729, 2.767, -11.693], [-1.962, 2.546, -11.54], [-0.109, 4.02, -11.432], [-5.772, 1.351, -9.773], [-3.848, 5.417, -9.735], [-1.977, 1.337, -9.577], [-0.023, 5.507, -9.64], [-5.801, 2.707, -7.787], [-1.935, 2.772, -7.702], [-3.888, 4.094, -7.77], [-7.716, 4.108, -7.73], [-3.876, -0.006, -5.816], [-5.801, 1.374, -5.826], [0.011, -0.0, -5.794], [-1.934, 1.363, -5.805], [-1.935, 2.736, -3.869], [-3.869, 4.104, -3.869], [-5.804, 2.736, -3.869], [0.0, 4.104, -3.869], [0.0, 0.0, -1.935], [-1.935, 1.368, -1.935], [-3.869, 0.0, -1.935], [-5.804, 1.368, -1.935], [-5.804, 2.736, 0.0], [0.0, 4.104, 0.0], [-1.935, 2.736, 0.0], [-3.869, 4.104, 0.0], [-3.869, 0.0, 1.935], [-5.804, 1.368, 1.935], [0.0, 0.0, 1.935], [-1.935, 1.368, 1.935], [-1.935, 2.736, 3.869], [-3.869, 4.104, 3.869], [-5.804, 2.736, 3.869], [0.0, 4.104, 3.869], [-0.003, 0.004, 5.803], [-1.94, 1.367, 5.809], [-3.869, -0.004, 5.829], [-5.8, 1.371, 5.791], [-0.018, 4.083, 7.709], [-3.853, 4.117, 7.788], [-5.789, 2.756, 7.722], [-1.952, 2.722, 7.762], [-7.726, 5.5, 9.596], [-5.793, 1.358, 9.587], [-3.896, 5.446, 9.776], [-1.953, 1.394, 9.738], [-7.585, 4.292, 11.579], [-1.805, 2.821, 11.658], [-3.81, 4.19, 11.866], [-5.978, 2.023, 12.333], [-1.409, 5.062, 13.822], [-4.678, 4.965, 13.883], [-0.964, 2.277, 13.953], [-3.642, 2.312, 15.316], [-6.602, 0.948, 15.259], [-6.647, 3.673, 15.324], [-4.755, 5.06, 16.66], [-0.858, 2.275, 16.688], [-2.902, 3.659, 18.058], [-5.771, 2.297, 18.041], [-2.87, 0.917, 18.077], [-7.918, 5.021, 17.779], [-1.014, 2.312, 19.448], [-4.781, 5.039, 19.417], [-6.718, 0.958, 20.674], [-1.734, 5.05, 21.024], [-6.747, 3.709, 20.698], [-3.88, 2.321, 20.844]]}}, {"contact_face": "(100)", "contact_strains_percent": [4.9, -1.1], "area_angstrom2": 63.5, "formula": "Al39La14P39Pt28", "electron_barrier_eV": 0.56, "hole_barrier_eV": 1.69, "interface_energy_J_per_m2": 0.53, "k_mesh": [6, 2, 1], "largest_force_eV_per_angstrom": 0.09, "relaxation_settled": true, "thickest_mixed_layer_angstrom": 0.0, "contact_atoms": 42, "contact_atoms_over_3.6_angstrom_from_the_semiconductors": 28, "structure_from_the_learned_potential": {"lattice_angstrom": [[0.0, 5.472, 0.0], [-11.608, 0.0, 0.0], [-3.817, -2.736, 39.231]], "species": ["Pt", "Pt", "Pt", "Pt", "Pt", "Pt", "La", "La", "Pt", "Pt", "La", "P", "Al", "Al", "Al", "P", "P", "P", "P", "P", "Al", "Al", "Al", "Al", "Al", "Al", "P", "P", "P", "Al", "P", "Al", "P", "Al", "P", "Al", "P", "Al", "P", "Al", "P", "Al", "P", "Al", "P", "Al", "P", "Al", "P", "Al", "P", "Al", "P", "Al", "P", "Al", "P", "Al", "P", "Al", "P", "Al", "P", "Al", "P", "Al", "P", "Al", "P", "Al", "P", "P", "P", "P", "Al", "Al", "Al", "Al", "Al", "Al", "P", "P", "P", "P", "P", "Al", "Al", "P", "Al", "La", "Pt", "Pt", "La", "La", "Pt", "Pt", "Pt", "Pt", "Pt", "Pt", "La", "La", "Pt", "Pt", "Pt", "Pt", "La", "La", "Pt", "Pt", "Pt", "Pt", "La", "La", "Pt", "Pt", "Pt", "Pt", "La", "La"], "cartesian_positions_angstrom": [[-9.486, 1.282, -15.871], [-3.722, 1.01, -15.951], [-3.731, 3.736, -15.941], [-9.488, 3.963, -15.746], [-5.166, 2.318, -13.997], [-2.294, 2.31, -14.0], [-5.898, 5.113, -13.983], [-1.87, 5.089, -13.853], [-11.051, 2.637, -13.723], [-8.042, 2.565, -13.641], [-9.655, 5.506, -13.296], [-3.888, 4.193, -11.706], [-5.835, 2.668, -11.679], [-1.942, 2.704, -11.621], [-9.612, 2.803, -11.571], [-7.658, 4.208, -11.592], [-0.025, 4.142, -11.58], [-9.658, 1.361, -9.7], [-5.79, 1.375, -9.699], [-1.941, 1.347, -9.695], [-3.879, 5.447, -9.704], [0.005, 5.474, -9.63], [-7.711, 5.485, -9.61], [-1.939, 2.736, -7.747], [-5.789, 2.74, -7.743], [-9.667, 2.742, -7.734], [-3.864, 4.109, -7.751], [0.004, 4.098, -7.722], [-7.73, 4.097, -7.715], [-0.002, 0.003, -5.788], [-1.934, 1.369, -5.816], [-7.733, 0.005, -5.786], [-9.671, 1.365, -5.815], [-3.866, -0.004, -5.801], [-5.798, 1.368, -5.816], [-9.673, 2.736, -3.869], [0.0, 4.104, -3.869], [-5.804, 2.736, -3.869], [-7.738, 4.104, -3.869], [-1.935, 2.736, -3.869], [-3.869, 4.104, -3.869], [-7.738, 0.0, -1.935], [-9.673, 1.368, -1.935], [-3.869, 0.0, -1.935], [-5.804, 1.368, -1.935], [0.0, 0.0, -1.935], [-1.935, 1.368, -1.935], [-5.804, 2.736, 0.0], [-7.738, 4.104, 0.0], [-1.935, 2.736, 0.0], [-3.869, 4.104, 0.0], [-9.673, 2.736, 0.0], [-11.608, 4.104, 0.0], [-3.869, 0.0, 1.935], [-5.804, 1.368, 1.935], [0.0, 0.0, 1.935], [-1.935, 1.368, 1.935], [-7.738, 0.0, 1.935], [-9.673, 1.368, 1.935], [-1.935, 2.736, 3.869], [-3.869, 4.104, 3.869], [-9.673, 2.736, 3.869], [-11.608, 4.104, 3.869], [-5.804, 2.736, 3.869], [-7.738, 4.104, 3.869], [-0.001, 0.003, 5.787], [-1.939, 1.362, 5.811], [-7.741, -0.006, 5.803], [-9.673, 1.365, 5.812], [-3.877, -0.0, 5.792], [-5.809, 1.367, 5.813], [-11.611, 4.09, 7.71], [-3.878, 4.093, 7.723], [-7.745, 4.104, 7.748], [-1.942, 2.738, 7.733], [-9.67, 2.736, 7.74], [-5.821, 2.728, 7.749], [-11.594, 5.481, 9.601], [-3.877, 5.464, 9.635], [-7.775, 5.44, 9.702], [-5.83, 1.33, 9.691], [-9.678, 1.374, 9.693], [-1.934, 1.354, 9.694], [-3.909, 4.12, 11.577], [-11.542, 4.224, 11.59], [-1.869, 2.805, 11.558], [-5.848, 2.702, 11.605], [-7.794, 4.178, 11.698], [-9.745, 2.654, 11.684], [-1.937, 5.512, 13.293], [-0.254, 2.551, 13.602], [-3.278, 2.664, 13.73], [-5.772, 5.078, 13.827], [-9.799, 5.13, 14.002], [-8.992, 2.329, 13.986], [-6.126, 2.303, 13.996], [-1.676, 3.966, 15.732], [-7.562, 1.01, 15.945], [-7.566, 3.736, 15.939], [-1.677, 1.283, 15.858], [-4.544, 2.412, 16.576], [-10.499, 2.434, 16.611], [-3.127, 5.23, 17.681], [-9.027, 5.149, 17.767], [-0.276, 5.231, 17.677], [-6.03, 5.144, 17.745], [-1.726, 2.548, 18.632], [-7.509, 2.407, 18.642], [-10.496, 3.81, 19.606], [-4.556, 3.802, 19.588], [-10.494, 1.075, 19.63], [-4.555, 1.065, 19.624], [-1.724, 5.284, 20.593], [-7.517, 5.145, 20.591], [-0.284, 2.495, 21.549], [-6.024, 2.409, 21.474], [-9.028, 2.414, 21.471], [-3.132, 2.496, 21.534], [-10.502, 5.164, 22.622], [-4.544, 5.155, 22.64]]}, "structure_relaxed_in_r2scan": {"lattice_angstrom": [[0.0, 5.472, 0.0], [-11.608, 0.0, 0.0], [-3.807, -2.694, 39.19]], "species": ["Pt", "Pt", "Pt", "Pt", "Pt", "Pt", "La", "La", "Pt", "Pt", "La", "P", "Al", "Al", "Al", "P", "P", "P", "P", "P", "Al", "Al", "Al", "Al", "Al", "Al", "P", "P", "P", "Al", "P", "Al", "P", "Al", "P", "Al", "P", "Al", "P", "Al", "P", "Al", "P", "Al", "P", "Al", "P", "Al", "P", "Al", "P", "Al", "P", "Al", "P", "Al", "P", "Al", "P", "Al", "P", "Al", "P", "Al", "P", "Al", "P", "Al", "P", "Al", "P", "P", "P", "P", "Al", "Al", "Al", "Al", "Al", "Al", "P", "P", "P", "P", "P", "Al", "Al", "P", "Al", "La", "Pt", "Pt", "La", "La", "Pt", "Pt", "Pt", "Pt", "Pt", "Pt", "La", "La", "Pt", "Pt", "Pt", "Pt", "La", "La", "Pt", "Pt", "Pt", "Pt", "La", "La", "Pt", "Pt", "Pt", "Pt", "La", "La"], "cartesian_positions_angstrom": [[-9.517, 1.227, -15.917], [-3.719, 1.014, -15.938], [-3.744, 3.703, -15.893], [-9.487, 3.891, -15.718], [-5.188, 2.256, -13.989], [-2.258, 2.264, -14.007], [-5.834, 5.058, -14.005], [-1.924, 5.044, -13.878], [-11.087, 2.564, -13.751], [-7.98, 2.504, -13.709], [-9.655, 5.455, -13.336], [-3.889, 4.178, -11.697], [-5.856, 2.676, -11.661], [-1.912, 2.7, -11.618], [-9.615, 2.801, -11.617], [-7.668, 4.218, -11.577], [-0.024, 4.167, -11.573], [-9.653, 1.392, -9.706], [-5.784, 1.387, -9.677], [-1.939, 1.363, -9.675], [-3.874, 5.458, -9.722], [0.014, 5.507, -9.647], [-7.711, 5.512, -9.626], [-1.934, 2.75, -7.752], [-5.789, 2.754, -7.747], [-9.666, 2.76, -7.751], [-3.861, 4.124, -7.751], [0.006, 4.118, -7.729], [-7.73, 4.117, -7.719], [0.003, 0.008, -5.799], [-1.931, 1.378, -5.809], [-7.734, 0.011, -5.795], [-9.67, 1.378, -5.815], [-3.864, 0.005, -5.809], [-5.798, 1.377, -5.808], [-9.673, 2.736, -3.869], [0.0, 4.104, -3.869], [-5.804, 2.736, -3.869], [-7.738, 4.104, -3.869], [-1.935, 2.736, -3.869], [-3.869, 4.104, -3.869], [-7.738, 0.0, -1.935], [-9.673, 1.368, -1.935], [-3.869, 0.0, -1.935], [-5.804, 1.368, -1.935], [0.0, 0.0, -1.935], [-1.935, 1.368, -1.935], [-5.804, 2.736, 0.0], [-7.738, 4.104, 0.0], [-1.935, 2.736, 0.0], [-3.869, 4.104, 0.0], [-9.673, 2.736, 0.0], [-11.608, 4.104, 0.0], [-3.869, 0.0, 1.935], [-5.804, 1.368, 1.935], [0.0, 0.0, 1.935], [-1.935, 1.368, 1.935], [-7.738, 0.0, 1.935], [-9.673, 1.368, 1.935], [-1.935, 2.736, 3.869], [-3.869, 4.104, 3.869], [-9.673, 2.736, 3.869], [-11.608, 4.104, 3.869], [-5.804, 2.736, 3.869], [-7.738, 4.104, 3.869], [-0.001, 0.011, 5.796], [-1.937, 1.377, 5.815], [-7.738, 0.005, 5.81], [-9.673, 1.376, 5.808], [-3.872, 0.007, 5.801], [-5.805, 1.378, 5.809], [-11.608, 4.116, 7.72], [-3.873, 4.118, 7.733], [-7.74, 4.123, 7.752], [-1.937, 2.76, 7.752], [-9.667, 2.753, 7.748], [-5.814, 2.748, 7.754], [-11.589, 5.514, 9.624], [-3.865, 5.507, 9.653], [-7.762, 5.459, 9.723], [-5.823, 1.36, 9.678], [-9.667, 1.393, 9.682], [-1.924, 1.394, 9.709], [-3.904, 4.161, 11.576], [-11.549, 4.231, 11.586], [-1.875, 2.808, 11.616], [-5.807, 2.708, 11.614], [-7.786, 4.183, 11.701], [-9.748, 2.676, 11.675], [-1.933, 5.465, 13.34], [-0.202, 2.503, 13.698], [-3.309, 2.589, 13.767], [-5.814, 5.058, 13.855], [-9.732, 5.087, 14.037], [-9.005, 2.277, 13.987], [-6.09, 2.28, 14.011], [-1.675, 3.913, 15.724], [-7.542, 1.041, 15.95], [-7.577, 3.73, 15.903], [-1.695, 1.248, 15.911], [-4.537, 2.386, 16.645], [-10.512, 2.399, 16.644], [-3.129, 5.173, 17.683], [-9.045, 5.156, 17.724], [-0.276, 5.169, 17.671], [-6.062, 5.154, 17.743], [-1.722, 2.519, 18.667], [-7.533, 2.45, 18.656], [-10.488, 3.789, 19.591], [-4.575, 3.767, 19.564], [-10.487, 1.053, 19.617], [-4.578, 1.03, 19.624], [-1.72, 5.256, 20.522], [-7.537, 5.188, 20.547], [-0.283, 2.44, 21.526], [-6.047, 2.426, 21.458], [-9.042, 2.429, 21.485], [-3.134, 2.436, 21.507], [-10.519, 5.144, 22.558], [-4.532, 5.137, 22.545]]}}, {"contact_face": "(100)", "contact_strains_percent": [-1.1, -6.7], "area_angstrom2": 84.7, "formula": "Al61La22P60Pt47", "electron_barrier_eV": 0.57, "hole_barrier_eV": 1.69, "interface_energy_J_per_m2": 0.51, "rough_electron_barriers_at_the_semiconductors_upper_and_lower_faces_from_the_field_in_its_middle_eV": [0.43, 0.72], "k_mesh": [4, 2, 1], "largest_force_eV_per_angstrom": 0.09, "relaxation_settled": true, "thickest_mixed_layer_angstrom": 2.4, "contact_atoms": 69, "contact_atoms_over_3.6_angstrom_from_the_semiconductors": 43, "structure_from_the_learned_potential": {"lattice_angstrom": [[-7.738, 0.0, 0.0], [-3.869, -10.944, 0.0], [-4.075, -3.927, 45.807]], "species": ["La", "La", "La", "Pt", "Pt", "Pt", "Pt", "Pt", "Pt", "La", "Al", "Pt", "Pt", "Pt", "Pt", "Pt", "Pt", "La", "La", "Al", "P", "Al", "P", "Al", "P", "Al", "P", "Al", "P", "P", "Al", "P", "Al", "P", "Al", "P", "P", "P", "Al", "P", "Al", "Al", "Al", "Al", "Al", "Al", "Al", "P", "P", "P", "P", "Al", "P", "Al", "P", "Al", "P", "Al", "P", "Al", "P", "Al", "P", "Al", "P", "Al", "P", "Al", "P", "Al", "P", "Al", "P", "Al", "P", "Al", "P", "Al", "P", "Al", "P", "Al", "P", "Al", "P", "Al", "P", "Al", "P", "Al", "P", "Al", "P", "Al", "P", "Al", "P", "Al", "P", "Al", "P", "Al", "P", "Al", "P", "Al", "P", "P", "P", "P", "P", "Al", "Al", "Al", "Al", "Al", "Al", "P", "P", "Al", "Al", "P", "P", "P", "P", "Al", "Al", "Al", "P", "Al", "P", "La", "Al", "Al", "Pt", "P", "P", "P", "P", "Pt", "La", "Pt", "Pt", "Al", "Al", "Pt", "La", "La", "Pt", "Pt", "Pt", "Pt", "Pt", "Pt", "La", "La", "La", "Pt", "Pt", "Pt", "Pt", "Pt", "Pt", "La", "La", "La", "Pt", "Pt", "Pt", "Pt", "Pt", "Pt", "La", "La", "La", "Pt", "Pt", "Pt", "Pt", "Pt", "Pt", "La", "La", "La", "Pt", "Pt", "Pt", "Pt", "Pt", "Pt"], "cartesian_positions_angstrom": [[-5.669, -0.363, -18.656], [-5.943, -7.42, -18.528], [-1.728, -4.054, -18.504], [-6.694, -10.305, -18.123], [-2.822, -6.705, -17.95], [-6.65, -2.976, -17.829], [-0.915, -1.207, -18.061], [-4.695, -4.784, -17.889], [-8.622, -8.515, -17.746], [-3.34, -8.81, -16.01], [-2.034, -0.393, -15.923], [-5.124, -6.528, -15.787], [-8.418, -10.777, -15.829], [-1.414, -2.795, -15.802], [-6.49, -8.865, -15.766], [-7.148, -0.984, -15.74], [-2.751, -5.24, -15.674], [-4.543, -2.803, -15.639], [-7.821, -6.354, -14.52], [-7.493, -2.697, -13.998], [-1.885, -4.017, -13.776], [-4.087, -5.761, -13.681], [-5.669, -9.469, -13.597], [-7.469, 0.138, -13.57], [-9.54, -9.227, -13.511], [-7.708, -10.733, -13.492], [-5.864, -4.205, -13.363], [-2.034, -2.763, -11.722], [-7.748, -1.412, -11.716], [-3.906, -1.332, -11.672], [-5.81, -8.147, -11.595], [-3.844, -6.807, -11.58], [-5.772, -2.782, -11.502], [-7.702, -6.768, -11.608], [-9.592, -8.111, -11.47], [-1.92, -4.073, -9.74], [-5.791, -9.594, -9.714], [-9.678, -9.609, -9.652], [-3.863, -0.004, -9.681], [-5.791, -4.09, -9.575], [-7.741, -0.014, -9.672], [-7.719, -5.46, -9.686], [-3.857, -5.434, -9.66], [-1.933, -2.738, -7.761], [-5.799, -8.204, -7.76], [-9.67, -8.219, -7.721], [-5.791, -2.713, -7.677], [-3.858, -6.84, -7.753], [-7.739, -1.373, -7.746], [-3.854, -1.36, -7.742], [-7.741, -6.842, -7.754], [-7.74, -5.48, -5.805], [-9.67, -9.583, -5.796], [-3.863, -5.476, -5.803], [-5.799, -9.564, -5.818], [-3.858, 0.007, -5.797], [-5.801, -4.115, -5.786], [-0.004, 0.008, -5.799], [-1.931, -4.104, -5.824], [-5.804, -2.736, -3.869], [-7.738, -6.84, -3.869], [-1.935, -2.736, -3.869], [-3.869, -6.84, -3.869], [-5.804, -8.208, -3.869], [-3.869, -1.368, -3.869], [-9.673, -8.208, -3.869], [-7.738, -1.368, -3.869], [-3.869, 0.0, -1.935], [-5.804, -4.104, -1.935], [0.0, 0.0, -1.935], [-1.935, -4.104, -1.935], [-3.869, -5.472, -1.935], [-5.804, -9.576, -1.935], [-7.738, -5.472, -1.935], [-9.673, -9.576, -1.935], [-5.804, -8.208, 0.0], [-3.869, -1.368, 0.0], [-9.673, -8.208, 0.0], [-7.738, -1.368, 0.0], [-1.935, -2.736, 0.0], [-3.869, -6.84, 0.0], [-5.804, -2.736, 0.0], [-7.738, -6.84, 0.0], [-3.869, -5.472, 1.935], [-5.804, -9.576, 1.935], [-7.738, -5.472, 1.935], [-9.673, -9.576, 1.935], [0.0, 0.0, 1.935], [-1.935, -4.104, 1.935], [-3.869, 0.0, 1.935], [-5.804, -4.104, 1.935], [-1.935, -2.736, 3.869], [-3.869, -6.84, 3.869], [-5.804, -2.736, 3.869], [-7.738, -6.84, 3.869], [-9.673, -8.208, 3.869], [-7.738, -1.368, 3.869], [-5.804, -8.208, 3.869], [-3.869, -1.368, 3.869], [0.002, -0.013, 5.792], [-1.936, -4.107, 5.806], [-3.875, -0.005, 5.777], [-5.812, -4.103, 5.836], [-7.747, -5.465, 5.803], [-9.676, -9.575, 5.812], [-3.873, -5.457, 5.795], [-5.805, -9.58, 5.82], [-3.866, -1.421, 7.677], [-7.748, -1.409, 7.72], [-3.877, -6.807, 7.742], [-7.751, -6.798, 7.765], [-5.819, -8.138, 7.704], [-9.681, -8.161, 7.712], [-1.938, -2.797, 7.776], [-5.805, -2.785, 7.808], [-3.852, 0.109, 9.441], [-0.062, 0.122, 9.504], [-9.679, -9.557, 9.616], [-5.843, -9.457, 9.647], [-3.832, -5.608, 9.778], [-7.775, -5.57, 9.804], [-1.949, -4.183, 9.756], [-5.798, -4.214, 9.865], [-3.818, -1.271, 11.269], [-7.87, -1.282, 11.338], [-5.837, -2.377, 11.406], [-1.989, -2.721, 11.624], [-9.625, -8.415, 11.673], [-3.796, -7.024, 11.745], [-5.793, -8.384, 11.782], [-7.791, -6.882, 11.852], [-5.562, -5.201, 13.115], [-4.232, -0.581, 13.431], [-7.506, -0.62, 13.518], [-8.473, -5.262, 13.574], [-9.628, -9.706, 13.717], [-5.742, -9.713, 13.843], [-5.864, -2.395, 13.872], [-2.15, -3.416, 13.914], [-2.164, -0.981, 14.696], [-2.714, -7.058, 14.862], [-5.663, -7.712, 15.007], [-3.794, -9.971, 15.302], [-3.982, -2.765, 15.498], [-7.431, -6.103, 15.641], [-4.924, -5.246, 15.94], [-7.772, -2.634, 16.159], [-7.751, -9.779, 16.241], [-8.716, -7.128, 17.471], [-2.937, -1.607, 17.49], [-5.136, -3.208, 17.746], [-10.584, -8.945, 17.629], [-4.926, -10.669, 17.636], [-7.165, -4.951, 17.848], [-5.462, -7.548, 17.968], [-2.51, -4.636, 18.028], [-5.952, -0.578, 18.681], [-1.12, -1.588, 19.659], [-8.737, -8.77, 19.687], [-4.974, -5.17, 19.775], [-6.84, -3.254, 19.896], [-6.893, -10.632, 19.575], [-3.006, -7.016, 19.702], [-4.14, -9.659, 20.584], [-7.865, -6.084, 20.569], [-3.845, -2.456, 20.622], [-8.813, -3.316, 21.803], [-8.814, -10.648, 21.677], [-4.947, -6.979, 21.807], [-6.972, -1.383, 21.809], [-6.855, -8.846, 21.725], [-2.975, -5.181, 21.74], [-2.068, -0.58, 22.798], [-9.772, -7.936, 22.754], [-5.916, -4.224, 22.772], [-4.902, -1.476, 23.753], [-4.962, -8.834, 23.821], [-8.83, -5.188, 23.783], [-3.01, -3.358, 23.817], [-10.682, -10.577, 23.87], [-6.92, -7.042, 23.773], [-7.85, -9.726, 24.985], [-3.984, -6.087, 24.892], [-7.855, -2.384, 24.881], [-4.958, -3.288, 25.767], [-4.933, -10.653, 25.857], [-8.782, -6.976, 25.854], [-2.997, -1.547, 25.892], [-10.785, -8.726, 25.883], [-6.857, -5.168, 25.716]]}, "structure_relaxed_in_r2scan": {"lattice_angstrom": [[-7.738, 0.0, 0.0], [-3.869, -10.944, 0.0], [-4.071, -3.896, 45.804]], "species": ["La", "La", "La", "Pt", "Pt", "Pt", "Pt", "Pt", "Pt", "La", "Al", "Pt", "Pt", "Pt", "Pt", "Pt", "Pt", "La", "La", "Al", "P", "Al", "P", "Al", "P", "Al", "P", "Al", "P", "P", "Al", "P", "Al", "P", "Al", "P", "P", "P", "Al", "P", "Al", "Al", "Al", "Al", "Al", "Al", "Al", "P", "P", "P", "P", "Al", "P", "Al", "P", "Al", "P", "Al", "P", "Al", "P", "Al", "P", "Al", "P", "Al", "P", "Al", "P", "Al", "P", "Al", "P", "Al", "P", "Al", "P", "Al", "P", "Al", "P", "Al", "P", "Al", "P", "Al", "P", "Al", "P", "Al", "P", "Al", "P", "Al", "P", "Al", "P", "Al", "P", "Al", "P", "Al", "P", "Al", "P", "Al", "P", "P", "P", "P", "P", "Al", "Al", "Al", "Al", "Al", "Al", "P", "P", "Al", "Al", "P", "P", "P", "P", "Al", "Al", "Al", "P", "Al", "P", "La", "Al", "Al", "Pt", "P", "P", "P", "P", "Pt", "La", "Pt", "Pt", "Al", "Al", "Pt", "La", "La", "Pt", "Pt", "Pt", "Pt", "Pt", "Pt", "La", "La", "La", "Pt", "Pt", "Pt", "Pt", "Pt", "Pt", "La", "La", "La", "Pt", "Pt", "Pt", "Pt", "Pt", "Pt", "La", "La", "La", "Pt", "Pt", "Pt", "Pt", "Pt", "Pt", "La", "La", "La", "Pt", "Pt", "Pt", "Pt", "Pt", "Pt"], "cartesian_positions_angstrom": [[-5.701, -0.385, -18.655], [-5.878, -7.521, -18.535], [-1.827, -3.985, -18.517], [-6.705, -10.353, -18.142], [-2.766, -6.698, -17.96], [-6.643, -2.994, -17.849], [-0.891, -1.177, -18.074], [-4.759, -4.865, -17.934], [-8.622, -8.541, -17.755], [-3.322, -8.794, -15.999], [-2.024, -0.429, -15.941], [-5.135, -6.556, -15.787], [-8.421, -10.806, -15.902], [-1.372, -2.83, -15.861], [-6.529, -8.889, -15.771], [-7.135, -1.002, -15.743], [-2.732, -5.229, -15.68], [-4.57, -2.846, -15.651], [-7.86, -6.358, -14.528], [-7.493, -2.708, -14.011], [-1.866, -3.994, -13.798], [-4.089, -5.764, -13.69], [-5.661, -9.49, -13.583], [-7.47, 0.112, -13.572], [-9.547, -9.237, -13.489], [-7.708, -10.732, -13.548], [-5.878, -4.226, -13.348], [-2.028, -2.745, -11.753], [-7.743, -1.385, -11.684], [-3.902, -1.315, -11.69], [-5.797, -8.157, -11.602], [-3.848, -6.795, -11.578], [-5.769, -2.763, -11.525], [-7.695, -6.784, -11.594], [-9.605, -8.098, -11.469], [-1.918, -4.058, -9.749], [-5.789, -9.588, -9.699], [-9.678, -9.598, -9.644], [-3.862, 0.004, -9.699], [-5.792, -4.076, -9.588], [-7.739, -0.01, -9.67], [-7.72, -5.451, -9.702], [-3.855, -5.422, -9.671], [-1.931, -2.736, -7.773], [-5.8, -8.2, -7.767], [-9.668, -8.21, -7.729], [-5.79, -2.709, -7.689], [-3.859, -6.83, -7.752], [-7.738, -1.368, -7.734], [-3.853, -1.353, -7.746], [-7.739, -6.828, -7.752], [-7.739, -5.476, -5.812], [-9.669, -9.577, -5.794], [-3.863, -5.475, -5.811], [-5.8, -9.558, -5.812], [-3.857, 0.008, -5.808], [-5.8, -4.109, -5.784], [-0.004, 0.009, -5.806], [-1.932, -4.099, -5.819], [-5.804, -2.736, -3.869], [-7.738, -6.84, -3.869], [-1.935, -2.736, -3.869], [-3.869, -6.84, -3.869], [-5.804, -8.208, -3.869], [-3.869, -1.368, -3.869], [-9.673, -8.208, -3.869], [-7.738, -1.368, -3.869], [-3.869, 0.0, -1.935], [-5.804, -4.104, -1.935], [0.0, 0.0, -1.935], [-1.935, -4.104, -1.935], [-3.869, -5.472, -1.935], [-5.804, -9.576, -1.935], [-7.738, -5.472, -1.935], [-9.673, -9.576, -1.935], [-5.804, -8.208, 0.0], [-3.869, -1.368, 0.0], [-9.673, -8.208, 0.0], [-7.738, -1.368, 0.0], [-1.935, -2.736, 0.0], [-3.869, -6.84, 0.0], [-5.804, -2.736, 0.0], [-7.738, -6.84, 0.0], [-3.869, -5.472, 1.935], [-5.804, -9.576, 1.935], [-7.738, -5.472, 1.935], [-9.673, -9.576, 1.935], [0.0, 0.0, 1.935], [-1.935, -4.104, 1.935], [-3.869, 0.0, 1.935], [-5.804, -4.104, 1.935], [-1.935, -2.736, 3.869], [-3.869, -6.84, 3.869], [-5.804, -2.736, 3.869], [-7.738, -6.84, 3.869], [-9.673, -8.208, 3.869], [-7.738, -1.368, 3.869], [-5.804, -8.208, 3.869], [-3.869, -1.368, 3.869], [0.002, -0.01, 5.797], [-1.935, -4.1, 5.806], [-3.872, -0.004, 5.784], [-5.81, -4.098, 5.829], [-7.744, -5.464, 5.811], [-9.675, -9.571, 5.812], [-3.87, -5.458, 5.806], [-5.804, -9.572, 5.817], [-3.866, -1.416, 7.676], [-7.742, -1.401, 7.716], [-3.874, -6.806, 7.748], [-7.748, -6.792, 7.769], [-5.817, -8.139, 7.717], [-9.674, -8.159, 7.724], [-1.933, -2.792, 7.783], [-5.803, -2.787, 7.817], [-3.848, 0.108, 9.457], [-0.054, 0.132, 9.512], [-9.671, -9.544, 9.624], [-5.839, -9.451, 9.654], [-3.833, -5.609, 9.8], [-7.772, -5.574, 9.829], [-1.945, -4.183, 9.743], [-5.8, -4.209, 9.835], [-3.83, -1.295, 11.265], [-7.869, -1.281, 11.323], [-5.852, -2.397, 11.405], [-1.979, -2.72, 11.607], [-9.615, -8.414, 11.707], [-3.803, -7.032, 11.759], [-5.793, -8.399, 11.817], [-7.776, -6.876, 11.865], [-5.514, -5.177, 13.218], [-4.228, -0.564, 13.427], [-7.506, -0.593, 13.509], [-8.48, -5.254, 13.543], [-9.659, -9.73, 13.735], [-5.839, -9.756, 13.828], [-5.853, -2.374, 13.859], [-2.154, -3.425, 13.851], [-2.123, -1.063, 14.632], [-2.713, -7.087, 14.929], [-5.691, -7.751, 15.006], [-3.865, -10.025, 15.38], [-3.97, -2.79, 15.527], [-7.421, -6.096, 15.665], [-4.871, -5.273, 15.996], [-7.738, -2.58, 16.168], [-7.748, -9.843, 16.232], [-8.689, -7.128, 17.496], [-2.878, -1.597, 17.474], [-5.136, -3.144, 17.775], [-10.567, -8.922, 17.605], [-4.93, -10.617, 17.721], [-7.136, -4.912, 17.844], [-5.5, -7.561, 17.982], [-2.458, -4.59, 18.05], [-5.988, -0.537, 18.747], [-1.126, -1.571, 19.692], [-8.724, -8.75, 19.718], [-4.973, -5.172, 19.753], [-6.837, -3.237, 19.915], [-6.922, -10.638, 19.584], [-3.014, -7.02, 19.673], [-4.151, -9.641, 20.609], [-7.851, -6.081, 20.566], [-3.859, -2.431, 20.625], [-8.795, -3.331, 21.799], [-8.827, -10.629, 21.696], [-4.951, -6.958, 21.828], [-6.986, -1.366, 21.834], [-6.847, -8.861, 21.743], [-2.956, -5.179, 21.691], [-2.062, -0.596, 22.82], [-9.77, -7.916, 22.75], [-5.913, -4.223, 22.763], [-4.927, -1.481, 23.732], [-4.979, -8.842, 23.831], [-8.842, -5.186, 23.786], [-3.034, -3.357, 23.768], [-10.67, -10.556, 23.89], [-6.933, -7.036, 23.745], [-7.846, -9.735, 24.983], [-3.986, -6.079, 24.88], [-7.863, -2.398, 24.88], [-4.937, -3.286, 25.75], [-4.89, -10.671, 25.883], [-8.786, -6.99, 25.818], [-2.999, -1.537, 25.865], [-10.823, -8.705, 25.884], [-6.852, -5.176, 25.692]]}}], "notes_on_the_results": {"notes": ["in cell 1 the two interfaces together are rich in the semiconductor's anions, as the search could choose among a face's endings and add atoms; a real contact with fewer to draw on could have another barrier", "in 2 of its 3 cells the two crystals have mixed, so the interface isn't abrupt: the barrier there is that of the mixed layer found, and not of the contact's own crystal and face, and the interface energy includes the heat of that reaction, as far as this thin cell and short search let it go", "the search could add or remove atoms at the chemical potentials given, as if from a reservoir, and the interface energy includes what that gained; had the two crystals been their only source, with pure elements left over, the same cells would give 0.74 J/m², or less if those elements reacted in turn"]}, "run_times": ["structure search with the learned potential PET-MAD, 3 runs (83 to 190 atoms): 279 to 474 s each on 16 vCPUs (Intel Xeon).", "r²SCAN relaxation in our DFT code, 3 runs (83 to 190 atoms): 78 to 173 s each on 16 vCPUs (AMD EPYC).", "r²SCAN single point in our DFT code (83 atoms): 293 s on 16 vCPUs (Intel Xeon).", "r²SCAN single point in our DFT code, 2 runs (120 to 190 atoms): 81 to 118 s each on 16 vCPUs (AMD EPYC)."]}